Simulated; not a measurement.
{"formula": "SrYSi4N7", "space_group": "P6_3mc", "property": "large polarons", "method": {"name": "r²SCAN, by Fröhlich's model and Feynman's solution of it, from the band masses, the Born charges and the vibrations at Γ", "program": "dft", "known_error": "In our tests on six simple semiconductors and halides, the electrons' coupling lay within 20% of the value that follows from measurements in five (listed by Devreese, arXiv:cond-mat/0004497) and was half of it in CuCl (whose measured phonon we took from memory), and holes, edges of d or f bands and compounds of Pb, Bi or Po weren't tested."}, "notes": ["Masses are in electron masses, at the polar phonons' energy from each band edge, and α is the Fröhlich coupling. The model leaves out short-range forces, which can trap a carrier whatever its α.", "The remaining notes are on the crystal's structure and ground state.", "The gap in r²SCAN is typically 20 to 30% too narrow, by our tests."], "caution": "Some of these results are doubtful; see the notes after them.", "values": {"electron_frohlich_coupling": null, "electron_polaron_binding_meV": null, "electron_polaron_mass_m_e": null, "hole_frohlich_coupling": null, "hole_polaron_binding_meV": null, "hole_polaron_mass_m_e": null, "mean_longitudinal_polar_phonon_meV": null}, "structure": {"cell": {"a": 6.017, "c": 9.812}, "sites": [["Sr", "2b", "1/3", "2/3", 0], ["Y", "2b", "1/3", "2/3", 0.3696], ["Si", "2a", 0, 0, 0.4463], ["Si", "6c", 0.1738, 0.8262, 0.6791], ["N", "2a", 0, 0, 0.2556], ["N", "6c", 0.1527, 0.8473, 0.5065], ["N", "6c", 0.4882, 0.5118, 0.7309]], "relaxed_in": "r²SCAN", "starting_structure": "a calculated one from the Materials Project"}, "ground_state": {"method": "r²SCAN", "program": "dft", "energy_above_hull_meV_per_atom": 0, "magnetic_order": "none"}, "notes_on_the_results": {"notes": ["A vibration at Γ is imaginary, at 56i cm⁻¹, so the crystal would distort. That vibration's kinetic energy is 85% N and 15% Si.", "ε∞ is 4.71. What follows is for the undistorted crystal, and leaves out any vibration that stays imaginary with the long wave's own field. By the others, 1/ε∞ − 1/ε₀, as a mean over directions, is 0.145. The longitudinal polar modes that screen most lie between 16 and 132 meV. One mean stands for them only roughly. Of all this, only ε∞ counts as a value.", "Electrons, at Γ: the conductivity mass is 0.47, and α uses ⟨√m⟩² = 0.47. Summed over the polar modes, α is 1.58, and with a mean phonon of 63 meV the length √(ħ/2mω) is 11.3 Å. The polaron is bound by 101 meV, and its mass is 0.63. None of these numbers for the electrons counts as a value, since the crystal would distort.", "Holes, at M: the conductivity mass is 1.5, and α uses ⟨√m⟩² = 2.2. Summed over the polar modes, α is 3.39, and with a mean phonon of 63 meV the length √(ħ/2mω) is 5.3 Å. The polaron is bound by 223 meV, and its mass is 4.1. With the band's anisotropy, the coupling is taken to add to the polaron's mass as α = 4.18 would in a round band. By direction and band, the masses run from about 0.78 to 7.3 or more, so one mass stands for them only roughly. So heavy a carrier, with so short a length, may really be a small polaron, which this model doesn't describe. Another valley at Γ, 0.14 eV further from the gap, is left out. None of these numbers for the holes counts as a value, since the crystal would distort."]}, "run_times": {"this_property": ["r²SCAN DFPT Γ-point phonons, permittivity and Born charges with their ground state (26 atoms, 48 k-points, 48-point k-mesh for the density and further k-points of its own for the field's response): 66 s on 16 vCPUs (AMD EPYC).", "r²SCAN single point with band energies, 2 runs (26 atoms, 48 k-points): 14 s (bands at 42 k-points) and 15 s (bands at 49 k-points) on 16 vCPUs (AMD EPYC).", "r²SCAN single point with band energies, 2 runs (26 atoms, 48 k-points, bands at 3 k-points): 14 to 16 s each on 4 vCPUs (AMD EPYC).", "Together these used 27 vCPU-minutes."]}}